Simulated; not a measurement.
{"formula": "AgCu2NbSe4", "space_group": "P-42m", "property": "relaxed structure and formation energy", "method": {"name": "r²SCAN+rVV10", "program": "dft", "known_error": "On compounds with a large volume per atom in our tests, it missed measured formation enthalpies by 0.06 eV per atom and volumes by 1.7% on average. Its competing phases and elements may have used any of our builds. Put on one zero, their energies agreed within 0.13 meV per atom in nine of ten, but about one magnetic run in fifty ended in another state."}, "notes": ["A learned potential took the relaxation's first steps, and DFT finished it. No distortion of lower symmetry was looked for, except any that an order of spins or orbitals brings, so the crystal may be unstable against one.", "The hull is built from a list of measured and predicted phases of these elements, in the same method. Most of those were relaxed by a learned potential and then loosely by DFT, which in a few left the potential's cell as it was.", "In our tests the cohesive energies of 22 transition metals missed by 0.4 eV per atom on average, and a compound carries its elements' errors in proportion.", "Our list of phases has no other structure of this formula, so none was compared.", "r²SCAN+rVV10 puts Cu's and Ag's filled d levels too high, so such a compound's gap is typically 0.6 to 1.1 eV too narrow, and can close."], "values": {"formation_energy_eV_per_atom": -0.54, "energy_above_hull_meV_per_atom": 0, "cohesive_energy_eV_per_atom": 4.17, "band_gap_eV": 1.4, "gap_is_direct": false, "least_direct_gap_eV": 1.92, "density_g_per_cm3": 5.55, "volume_Å3_per_atom": 24.07, "magnetic_order": "none", "dimensions_of_bonding": 3, "is_polar": false, "nearest_neighbours_Å": {"Cu–Se": 2.42, "Nb–Se": 2.46, "Ag–Se": 2.63}, "neighbours": {"Ag": "4 Se at 2.63 Å and 2 Nb at 3.02 Å [AgSe₄ tetrahedron, angles 102 to 113°]", "Cu": "4 Se at 2.42 Å and 2 Nb at 2.82 Å [CuSe₄ tetrahedron]", "Nb": "4 Se at 2.46 Å, 4 Cu at 2.82 Å and 2 Ag at 3.02 Å [NbSe₄ tetrahedron]", "Se": "2 Cu at 2.42 Å, 1 Nb at 2.46 Å and 1 Ag at 2.63 Å"}, "shortest_distances_of_other_pairs_Å": {"Cu–Cu": 3.99}, "lowest_mixture_of_other_formulas": [{"formula": "Cu3NbSe4", "space_group": "P-43m", "share_of_atoms": 0.667, "formation_energy_eV_per_atom": -0.578, "structure_is_from": "the Materials Project"}, {"formula": "Ag2Se", "space_group": "P2_12_12_1", "share_of_atoms": 0.188, "formation_energy_eV_per_atom": -0.125, "structure_is_from": "the Materials Project"}, {"formula": "NbSe3", "space_group": "P2_1/m", "share_of_atoms": 0.083, "formation_energy_eV_per_atom": -0.801, "structure_is_from": "the Materials Project"}, {"formula": "NbSe2", "space_group": "P6_3/mmc", "share_of_atoms": 0.062, "formation_energy_eV_per_atom": -1.009, "structure_is_from": "the Materials Project"}], "energy_above_that_mixture_meV_per_atom": -2}, "structure": {"cell": {"a": 5.649, "c": 6.034}, "sites": [["Ag", "1a", 0, 0, 0], ["Cu", "2f", 0.5, 0, 0.5], ["Nb", "1c", 0, 0, 0.5], ["Se", "4n", 0.2566, 0.2566, 0.274]], "relaxed_in": "r²SCAN+rVV10", "before_relaxation": {"source": "a calculated one, made by putting other elements into a structure from the Materials Project or the Crystallography Open Database and relaxing it with the learned potential PET-OMat", "space_group": "P-42m", "cell": {"a": 5.749, "c": 6.129}, "sites": [["Ag", "1a", 0, 0, 0], ["Cu", "2f", 0.5, 0, 0.5], ["Nb", "1c", 0, 0, 0.5], ["Se", "4n", 0.2541, 0.2541, 0.2766]]}}, "notes_on_the_results": {"notes": ["Through its 4 Se, Ag shares edges with 2 Nb, and corners with 8 Cu. Through its 4 Se, Cu shares edges with 2 Nb, and corners with 4 Ag and 4 Cu (Cu–Se–Cu 111°). Through its 4 Se, Nb shares edges with 2 Ag and 4 Cu.", "The formation energy is relative to fcc Ag, fcc Cu, bcc Nb and trigonal Se.", "The relaxed crystal is itself among the listed phases, one from our own calculations.", "No moments survive from a start with parallel spins.", "The band gap is indirect, from A to Z. The least direct gap lies at Z."]}, "run_times": {"relaxation_and_ground_state": ["r²SCAN+rVV10 single point, 2 runs (8 atoms): 13 s (192 k-points) and 17 s (48 k-points, spin-polarised) on 4 vCPUs (AMD EPYC).", "r²SCAN+rVV10 relaxation (8 atoms, 48 k-points, 6 steps): 22 s on 4 vCPUs (AMD EPYC).", "r²SCAN+rVV10 single point with band energies, 2 runs (8 atoms, 48 k-points): 14 s (bands at 20 k-points) and 18 s (bands at 41 k-points) on 4 vCPUs (AMD EPYC).", "Together these used 5.6 vCPU-minutes."]}}